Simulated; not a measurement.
{"material": "amorphous SiO₂/largely crystalline HfO₂ with an oxide layer of Ti, at 10.9×10¹⁴ cations/cm²", "family": "thinner and thicker dipole layers between amorphous silica and largely crystalline hafnia", "design": {"dopant": "Ti", "codopant": null, "share": 50, "cations": 12}, "added_cations_1e14_per_cm2": {"Ti": 10.88}, "method": "Learned potentials made this structure. NEP89 quenched the two films, and PET-MAD relaxed them, and then, with every mass set to 25 u, melted the middle of the stack at 5000 K, held it at 3200 K for 4.5 ps, cooled it to 1400 K in 9 ps and then to 100 K, and relaxed it. r²SCAN at 500 eV (PAW, Γ point, dipole correction) then relaxed it for up to 12 steps, towards 0.12 eV/Å. Atoms tagged 0 stayed where the potentials put them, and those tagged 2 moved as one body. The undoped stacks' and crystalline oxides' values were calculated beforehand in the DFT code, with the same PAW files. A threshold shift is the vacuum step of a blank, which is the same stack with a layer of HfO₂, less this stack's. The blank's layer has as many cations as this one. What HSE06 adds to the blank is taken from a blank with eight. No cell was tested for whether bonds still join the silica to the hafnia.", "check_against_measurements": "At this dose the method failed its check. With La, Al and Y, mean shifts from the blank were 0.37 V off, where predicting no shift gives 0.29, though the three came out in the measured order. From the stack with no layer, which wasn't the check's zero, they were 0.20 V off. The measured values were interpolated or scaled from other doses, and the other elements and quantities are unchecked at this one. Measured with Ti alone, in other stacks: about +0.25 V for 1 nm of its oxide (Maeng et al., Applied Physics Letters 96, 082905, 2010).", "limits": "There is no silicon channel, gate metal or fixed charge, and the layer was put at the interface by hand. The potentials have no explicit long-range electrostatics. PET-MAD's energies favour large dipoles more than r²SCAN's do, so it probably exaggerates differences between layers. The slab's free faces can set its gap. The melt's height is fixed by an assumed volume for each oxide, which the added thickness mostly repeats.", "note": "This is one small glass. Its step scatters from glass to glass by 0.6 to 1.2 V, depending on the layer, so only the mean of many is a prediction. A state's shares are as the DFT code divides it among the atoms, and another division would give other shares.", "zero_of_the_shifts": "The blank only adds HfO₂ to HfO₂, which should shift nothing, yet its vacuum step lies 0.41 ± 0.05 V from that of the stack with no layer, for an unknown cause. So the zero of these shifts is unsure by about that much, and those from the blank were mostly more negative than the measured ones. This layer's mean shift is negative from the blank and positive from the stack with no layer, so the calculation doesn't show which way it moves a threshold.", "threshold_shift_of_all_cells_V": {"mean": -0.198, "standard_error": 0.073, "cells": 126, "mean_from_the_stack_with_no_layer": 0.211}, "r2SCAN": {"vacuum_step_hafnia_less_silica_eV": -1.422, "slab_gap_eV": 3.272, "highest_filled_state_shares": {"Si": 0.0, "O": 0.95, "Hf": 0.04, "Ti": 0.0}, "lowest_empty_state_shares": {"Si": 0.0, "O": 0.22, "Hf": 0.03, "Ti": 0.74}, "threshold_shift_V": -0.192, "largest_force_left_eV_per_angstrom": 0.098, "dopants": {"Ti": {"effective_coordination_number": 4.43, "oxygen_bond_angstrom": 1.872, "share_of_its_oxygens_on_Si": 0.29, "share_of_its_oxygens_on_Hf": 0.62}}, "Si_O_Si_bridges": 42, "oxygens_on_one_Si": 12, "O_O_bonds": 0}, "structure_from_the_learned_potentials": {"cell_angstrom": [10.5, 10.5, 30.0], "elements": "Si O Si O O Si Si O Si O O O O Si O Si O O O O Si O Si O O Si Si Si O O O O Si O O Si O O O Si O O O Si O Si O O O O O O O Si Si O O O O O O O Si Si Si O Si O O Si O O Hf Hf Hf Hf Hf O O O Hf Hf O Hf Hf O O O O O O Hf O O O O O O Hf Hf O Hf O O O O O O Hf O O O Hf O Hf O Hf Hf O O O O O Hf O Hf O O O O O Hf Hf O Hf Hf O O O O O O O O O O O O O O O Ti O Ti Ti Ti O O O Ti O O Ti Ti O O Ti O Ti O Ti O O O O Ti Ti O O O", "tags": "111100101001000000000101111000010101001010100010101100110001111111110011222122222111221121121212111112121112121222121121221212121221122121112122111111111111111111111111111111111111", "positions_angstrom": [[7.008, 4.757, 9.018], [2.593, 2.399, 11.993], [0.274, 10.005, 11.897], [10.384, 8.402, 11.914], [0.617, 8.298, 5.701], [5.634, 7.336, 8.382], [3.946, 1.778, 11.334], [6.863, 6.361, 8.832], [9.836, 7.431, 10.733], [8.092, 10.269, 7.778], [0.619, 5.64, 5.837], [4.756, 7.823, 9.663], [3.835, 1.949, 5.211], [0.667, 4.243, 6.667], [4.625, 6.351, 7.556], [8.202, 0.136, 6.183], [4.425, 3.103, 7.452], [7.179, 9.641, 5.371], [0.771, 4.534, 8.266], [8.822, 2.155, 8.412], [4.677, 1.736, 8.291], [5.576, 4.301, 9.677], [8.435, 2.931, 7.045], [1.705, 10.063, 12.62], [4.008, 5.238, 11.874], [8.887, 6.012, 14.188], [2.565, 2.743, 13.599], [1.352, 7.004, 6.297], [7.817, 1.752, 6.06], [5.42, 7.312, 5.21], [9.778, 3.491, 6.345], [2.191, 8.687, 9.715], [3.579, 0.453, 5.854], [7.209, 1.573, 12.913], [2.006, 3.444, 6.234], [3.247, 7.571, 10.25], [9.753, 10.49, 5.703], [1.272, 7.04, 7.931], [8.77, 4.902, 12.963], [5.799, 8.831, 5.776], [4.307, 0.361, 12.07], [2.869, 7.014, 5.749], [9.573, 0.405, 12.489], [7.788, 0.97, 8.826], [6.238, 1.427, 8.615], [0.658, 9.84, 6.199], [8.134, 4.466, 10.187], [2.009, 0.063, 5.644], [9.928, 8.354, 9.409], [0.725, 9.852, 7.808], [7.946, 0.65, 10.398], [7.335, 9.541, 12.364], [3.978, 0.544, 7.432], [3.627, 3.347, 6.057], [8.013, 5.332, 11.586], [0.492, 0.005, 10.356], [5.976, 8.555, 7.369], [4.214, 4.76, 5.458], [7.401, 4.099, 7.568], [0.233, 6.126, 10.325], [8.414, 6.844, 11.159], [3.884, 1.731, 9.721], [5.242, 4.395, 11.284], [1.245, 5.882, 9.085], [8.005, 0.489, 12.024], [10.495, 6.287, 14.213], [0.749, 9.322, 9.289], [6.446, 5.247, 11.966], [4.566, 9.791, 5.293], [4.319, 6.324, 5.953], [5.145, 2.834, 11.747], [2.714, 6.099, 9.752], [6.878, 4.391, 23.259], [9.466, 2.638, 24.357], [4.216, 9.64, 24.35], [4.558, 9.26, 15.968], [9.468, 9.637, 24.355], [8.319, 0.891, 24.783], [5.469, 6.139, 22.774], [2.748, 6.14, 22.97], [1.632, 4.391, 23.261], [5.122, 6.314, 20.658], [3.139, 9.649, 14.706], [0.491, 2.622, 20.653], [9.465, 6.136, 24.356], [5.51, 4.394, 24.734], [1.18, 7.902, 21.171], [1.45, 0.808, 21.177], [0.259, 7.893, 24.723], [6.676, 7.821, 21.179], [5.658, 5.034, 17.01], [1.632, 7.891, 23.253], [7.111, 1.141, 17.487], [8.318, 4.391, 24.785], [6.691, 0.82, 21.093], [0.259, 4.386, 24.731], [4.609, 2.854, 18.415], [9.765, 1.133, 19.992], [0.396, 9.681, 20.54], [2.824, 0.798, 18.536], [4.24, 0.832, 20.2], [6.881, 7.886, 23.255], [0.57, 4.702, 18.809], [2.745, 2.643, 22.973], [6.4, 6.422, 19.083], [2.594, 6.333, 19.263], [6.64, 9.39, 19.162], [0.221, 2.633, 22.775], [5.322, 2.644, 20.485], [8.0, 6.137, 22.963], [9.115, 10.173, 17.822], [5.466, 2.649, 22.774], [6.882, 0.891, 23.255], [2.745, 9.641, 22.962], [7.952, 0.553, 19.316], [5.508, 0.892, 24.722], [6.384, 3.119, 17.409], [5.313, 9.64, 20.678], [8.319, 7.884, 24.783], [6.577, 4.494, 21.139], [7.994, 2.642, 22.968], [3.069, 7.894, 24.78], [8.418, 7.285, 17.839], [4.216, 2.642, 24.36], [8.864, 6.262, 20.253], [1.63, 0.89, 23.256], [1.475, 4.438, 21.183], [3.068, 0.889, 24.781], [1.785, 9.548, 18.906], [0.218, 9.642, 22.77], [5.509, 7.891, 24.726], [0.44, 6.092, 20.543], [9.998, 5.775, 17.454], [3.068, 4.394, 24.79], [4.217, 6.141, 24.359], [2.801, 4.336, 18.772], [5.468, 9.636, 22.767], [2.951, 6.668, 14.628], [7.046, 2.696, 19.419], [4.194, 4.474, 20.324], [0.224, 6.136, 22.776], [2.115, 2.567, 19.416], [0.259, 0.886, 24.729], [7.992, 9.638, 22.973], [8.961, 9.163, 20.276], [9.463, 1.643, 15.831], [4.186, 10.488, 17.414], [8.134, 9.428, 15.179], [5.811, 10.491, 14.844], [0.241, 7.29, 18.836], [6.42, 2.682, 15.464], [1.969, 7.648, 18.14], [3.06, 4.874, 16.804], [4.237, 6.472, 13.275], [3.377, 9.493, 12.939], [7.836, 7.85, 19.602], [9.324, 3.79, 20.675], [8.469, 5.72, 15.763], [8.079, 4.539, 17.978], [7.984, 4.577, 19.902], [1.074, 6.76, 16.632], [5.091, 8.193, 13.673], [0.588, 2.367, 15.891], [4.276, 6.05, 16.096], [5.13, 5.559, 14.518], [3.515, 7.698, 17.01], [7.027, 6.348, 17.045], [1.636, 1.566, 17.109], [1.426, 5.552, 15.033], [1.351, 1.947, 14.324], [8.383, 0.284, 16.366], [4.009, 2.296, 14.197], [7.867, 7.181, 13.759], [3.304, 7.814, 11.876], [0.371, 4.271, 16.101], [6.99, 8.75, 13.924], [5.776, 1.71, 14.124], [2.17, 4.289, 13.925], [4.17, 8.042, 20.571], [5.931, 7.556, 16.248]]}, "structure_after_r2SCAN": {"cell_angstrom": [10.5, 10.5, 30.0], "elements": "Si O Si O O Si Si O Si O O O O Si O Si O O O O Si O Si O O Si Si Si O O O O Si O O Si O O O Si O O O Si O Si O O O O O O O Si Si O O O O O O O Si Si Si O Si O O Si O O Hf Hf Hf Hf Hf O O O Hf Hf O Hf Hf O O O O O O Hf O O O O O O Hf Hf O Hf O O O O O O Hf O O O Hf O Hf O Hf Hf O O O O O Hf O Hf O O O O O Hf Hf O Hf Hf O O O O O O O O O O O O O O O Ti O Ti Ti Ti O O O Ti O O Ti Ti O O Ti O Ti O Ti O O O O Ti Ti O O O", "tags": "111100101001000000000101111000010101001010100010101100110001111111110011222122222111221121121212111112121112121222121121221212121221122121112122111111111111111111111111111111111111", "positions_angstrom": [[7.029, 4.759, 9.005], [2.667, 2.286, 11.983], [0.344, 9.974, 11.899], [10.444, 8.374, 11.921], [0.617, 8.298, 5.701], [5.634, 7.336, 8.382], [4.022, 1.694, 11.318], [6.863, 6.361, 8.832], [9.877, 7.414, 10.741], [8.092, 10.269, 7.778], [0.619, 5.64, 5.837], [4.774, 7.826, 9.669], [3.835, 1.949, 5.211], [0.667, 4.243, 6.667], [4.625, 6.351, 7.556], [8.202, 0.136, 6.183], [4.425, 3.103, 7.452], [7.179, 9.641, 5.371], [0.771, 4.534, 8.266], [8.822, 2.155, 8.412], [4.677, 1.736, 8.291], [5.619, 4.256, 9.662], [8.435, 2.931, 7.045], [1.776, 10.022, 12.628], [4.073, 5.17, 11.828], [9.024, 5.861, 14.13], [2.66, 2.588, 13.586], [1.352, 7.004, 6.297], [7.817, 1.752, 6.06], [5.42, 7.312, 5.21], [9.778, 3.491, 6.345], [2.218, 8.663, 9.713], [3.579, 0.453, 5.854], [7.247, 1.449, 12.87], [2.006, 3.444, 6.234], [3.27, 7.543, 10.236], [9.753, 10.49, 5.703], [1.272, 7.04, 7.931], [8.872, 4.784, 12.887], [5.799, 8.831, 5.776], [4.396, 0.262, 12.023], [2.869, 7.014, 5.749], [9.638, 0.37, 12.487], [7.788, 0.97, 8.826], [6.238, 1.427, 8.615], [0.658, 9.84, 6.199], [8.18, 4.455, 10.136], [2.009, 0.063, 5.644], [9.949, 8.348, 9.425], [0.725, 9.852, 7.808], [7.992, 0.616, 10.378], [7.462, 9.414, 12.274], [3.978, 0.544, 7.432], [3.627, 3.347, 6.057], [8.081, 5.276, 11.554], [0.553, -0.017, 10.365], [5.976, 8.555, 7.369], [4.214, 4.76, 5.458], [7.401, 4.099, 7.568], [0.286, 6.122, 10.336], [8.463, 6.802, 11.162], [3.896, 1.699, 9.716], [5.311, 4.318, 11.265], [1.269, 5.871, 9.077], [8.081, 0.396, 11.985], [10.627, 6.153, 14.137], [0.775, 9.305, 9.284], [6.515, 5.17, 11.952], [4.566, 9.791, 5.293], [4.319, 6.324, 5.953], [5.212, 2.76, 11.724], [2.748, 6.074, 9.73], [7.1, 4.141, 23.185], [9.688, 2.387, 24.284], [4.437, 9.39, 24.276], [4.711, 9.033, 15.886], [9.69, 9.387, 24.281], [8.541, 0.641, 24.709], [5.691, 5.888, 22.701], [2.97, 5.89, 22.896], [1.854, 4.14, 23.188], [5.375, 6.065, 20.597], [3.257, 9.47, 14.682], [0.708, 2.358, 20.588], [9.687, 5.886, 24.283], [5.732, 4.143, 24.66], [1.418, 7.672, 21.1], [1.666, 0.552, 21.108], [0.481, 7.642, 24.65], [6.918, 7.575, 21.109], [5.843, 4.822, 16.944], [1.854, 7.641, 23.18], [7.333, 0.937, 17.435], [8.54, 4.14, 24.712], [6.926, 0.562, 21.013], [0.48, 4.136, 24.658], [4.796, 2.61, 18.344], [10.012, 0.874, 19.86], [0.625, 9.439, 20.456], [3.057, 0.594, 18.45], [4.471, 0.585, 20.123], [7.103, 7.635, 23.182], [0.781, 4.493, 18.727], [2.967, 2.392, 22.9], [6.624, 6.19, 19.009], [2.748, 6.108, 19.202], [6.865, 9.143, 19.082], [0.442, 2.382, 22.702], [5.525, 2.403, 20.408], [8.222, 5.886, 22.89], [9.3, 9.909, 17.721], [5.688, 2.398, 22.7], [7.104, 0.64, 23.182], [2.967, 9.391, 22.888], [8.175, 0.31, 19.24], [5.73, 0.642, 24.649], [6.577, 2.909, 17.354], [5.542, 9.392, 20.604], [8.541, 7.633, 24.709], [6.802, 4.264, 21.07], [8.216, 2.392, 22.895], [3.29, 7.644, 24.707], [8.611, 7.065, 17.767], [4.438, 2.392, 24.286], [9.115, 5.998, 20.144], [1.851, 0.64, 23.182], [1.682, 4.189, 21.103], [3.29, 0.639, 24.708], [2.012, 9.34, 18.826], [0.439, 9.391, 22.696], [5.731, 7.641, 24.653], [0.687, 5.869, 20.47], [10.178, 5.581, 17.421], [3.29, 4.144, 24.717], [4.439, 5.891, 24.286], [2.989, 4.107, 18.718], [5.69, 9.386, 22.693], [3.103, 6.532, 14.59], [7.231, 2.469, 19.359], [4.418, 4.251, 20.241], [0.446, 5.886, 22.703], [2.344, 2.336, 19.381], [0.481, 0.635, 24.656], [8.213, 9.388, 22.9], [9.18, 8.932, 20.198], [9.634, 1.532, 15.874], [4.411, 10.267, 17.336], [8.319, 9.314, 15.044], [5.955, 10.287, 14.783], [0.442, 7.101, 18.776], [6.543, 2.475, 15.428], [2.158, 7.44, 18.075], [3.236, 4.66, 16.751], [4.373, 6.362, 13.236], [3.435, 9.406, 12.903], [8.061, 7.618, 19.524], [9.531, 3.498, 20.585], [8.627, 5.524, 15.697], [8.275, 4.297, 17.908], [8.208, 4.318, 19.83], [1.242, 6.578, 16.573], [5.237, 8.052, 13.634], [0.766, 2.234, 15.885], [4.435, 5.829, 16.04], [5.256, 5.373, 14.444], [3.715, 7.47, 16.953], [7.201, 6.136, 16.969], [1.888, 1.437, 17.044], [1.56, 5.425, 14.968], [1.428, 1.801, 14.281], [8.587, 0.106, 16.296], [4.087, 2.095, 14.188], [7.997, 7.037, 13.74], [3.356, 7.747, 11.869], [0.538, 4.132, 16.035], [7.136, 8.624, 13.843], [5.861, 1.515, 14.105], [2.324, 4.144, 13.906], [4.423, 7.786, 20.464], [6.115, 7.348, 16.189]]}, "run_times": ["melt and quench of 2 cells with the learned potential PET-MAD, 64 runs (180 atoms): 2,387 to 5,662 s each on 4 vCPUs (AMD EPYC, Intel Xeon).", "r²SCAN relaxation, 128 runs (180 atoms): 97 to 650 s each on 16 vCPUs (AMD EPYC, Intel Xeon).", "HSE06 single point, 4 runs (180 atoms): 464 to 600 s each on 16 vCPUs (AMD EPYC)."]}